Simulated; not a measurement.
{"property": "adsorption energy", "adsorbate": "Hf(NMe2)4", "adsorbate_name": "tetrakis(dimethylamido)hafnium", "adsorbate_formula": "C8H24HfN4", "surface": "bare ZrN(100)", "series": ["Adsorption of Hf(NMe2)4 on the bare (100) faces of cubic nitrides and carbides, changing the compound"], "definition": "The energy of the slab with one adsorbate, less those of the relaxed clean slab and the free adsorbate, so that a negative one means binding. It has no zero-point, thermal or spin–orbit term.", "method": "Plane-wave PAW DFT, with a dipole correction and Gaussian smearing of 0.2 eV, extrapolated to none. r²SCAN+rVV10 relaxed the slabs at a cutoff of 570 eV with a shifted 2×2 mesh, and their energies are single points with a Γ-centred 3×3 mesh. rev-vdW-DF2 and vdW-DF2 each relaxed the lowest structure and its references again, with no search of its own (so a looser form may be lower in it) and with the slab scaled to its own lattice, at 510 eV (570 for vdW-DF2). The free adsorbate is in a box, at Γ with 0.01 eV of smearing, relaxed from a conformer that the learned potential OrbMol chose. The DFT code's cutoffs are the middle of a smooth edge, and its single points have its search for lower electronic states. The slab's runs have no spin.", "slab": "The slab was cut from the bulk crystal, with 4 atomic layers. The lowest 2 are held at the bulk's places. Its cell has 52 Zr and 52 N, and one adsorbate on one side, which is 0.73 per nm².", "search": "The learned potential PET-MAD with D3 and another learned potential proposed poses from 240 starts and 48 further moves. DFT took a few steps in 10 trials, and went on to relax 3. The search was for the whole molecule, and didn't look for its reactions, whose products may lie much lower. Starts were put in contact, so a barrier may lie between the gas and a structure here.", "known_errors": "Against 5 measured energies of small molecules on RuO₂, IrO₂ and TiN, r²SCAN+rVV10 failed our check. It missed them by 0.47 eV on average (41% of their mean), mostly binding too strongly. The other methods' errors in the energies were 31% in rev-vdW-DF2, 17% in vdW-DF2 and 36% in RPBE. None of those adsorbates had Hf. Against the RPA on its own structures, on Cu, Ru, Mo and TiN, r²SCAN+rVV10 bound molecules more strongly by 0.42 eV on average (44%, in 38 cases), and atoms and radicals by 0.45 eV (12%, in 17). rev-vdW-DF2 did so by 21% and 13%. In 70 random cases, two searches that were at least as thorough as this one differed by over 0.05 eV in five (by up to 1.2 eV, or about 50%), and in a sixth only one of them found a minimum with the molecule whole. So a lower structure is missed in a few per cent or more. In 25 cases, 1.3 to 2 times the area moved the energy by 0.02 eV on average (1%), and 0.19 at most. On ten metallic faces two more held layers moved CO's and O's energies by 0.06 eV on average (2%), and by 0.13 at most.", "adsorption_energy_eV": {"r²SCAN+rVV10": -3.47, "rev-vdW-DF2": -2.97, "vdW-DF2": -2.32}, "agreement": "The 3 functionals agree on the sign. They span 1.15 eV, or 33% of r²SCAN+rVV10's value.", "log10_of_the_desorption_rate_per_s": {"about": "Only an estimate, which takes the binding energy for the barrier. Its prefactor of 1e16 per second is assumed, and could be off by two or three powers of ten. Each 0.1 eV of error in the energy is about another, and r²SCAN+rVV10 mostly binds too strongly, so the true rate is probably higher, and may lie outside the range. A reaction may come first.", "150 °C": {"r²SCAN+rVV10": -25, "range_over_the_functionals": [-25, -12]}, "300 °C": {"r²SCAN+rVV10": -15, "range_over_the_functionals": [-15, -4]}}, "in_r²SCAN+rVV10": {"geometry": {"about": "A bond here is a distance within 0.4 Å of the sum of two covalent radii, or 0.3 Å with H.", "binding": "Its Hf is bonded to 1 N of the surface; 3 of its N are each bonded to 1 Zr of the surface.", "bonds_to_the_surface": {"adsorbate Hf (which had bonds to 4 N) to surface N (which had bonds to 5 Zr)": {"ang": [2.33], "bond_index_ICOBI": [0.48]}, "adsorbate N (which had bonds to 2 C and 1 Hf) to surface Zr (which had 5 N among its neighbours)": {"ang": [2.4, 2.4, 2.43], "bond_index_ICOBI": [0.37, 0.37, 0.32]}}, "height_of_its_lowest_N_over_the_outermost_N_and_Zr_ang": 2.4, "its_most_changed_bonds_free_and_adsorbed_ang": {"Hf–N": [[2.034, 2.214], [2.034, 2.212], [2.034, 2.143], [2.035, 2.1]], "C–N": [[1.445, 1.467], [1.445, 1.466], [1.449, 1.468], [1.449, 1.467]], "C–H": [[1.101, 1.088], [1.096, 1.088], [1.092, 1.098], [1.092, 1.098]]}, "largest_move_in_the_slab_but_for_H_ang": {"N": 0.17}, "shortest_distance_to_its_periodic_images_ang": 3.98}, "parts_of_the_energy_eV": {"straining_the_slab": 0.44, "straining_the_adsorbate": 2.12, "between_its_periodic_images_without_the_slab": -0.02, "joining_the_two_in_those_shapes": -6.01}, "rVV10's_term_within_the_whole_eV": -1.21, "bader_charges_e": {"net_on_the_adsorbate's_atoms": -0.46, "at_its_closest_bonds_before_and_after": {"adsorbate Hf (which had bonds to 4 N)": [2.4, 2.3], "surface N (which had bonds to 5 Zr)": [-1.93, -2.02], "adsorbate N (which had bonds to 2 C and 1 Hf)": [-1.27, -1.28], "surface Zr (which had 5 N among its neighbours)": [1.99, 2.09]}}, "dipole_of_the_free_adsorbate_debye": 0.01, "work_function_clean_and_covered_eV": [2.29, 2.15], "d_band_centre_of_the_clean_site_from_the_fermi_level_eV": {"Zr": 1.4}, "other_relaxed_structures": [{"binding": "Its Hf is bonded to 1 N of the surface; 2 of its N are each bonded to 1 Zr of the surface.", "closest_bonds": ["adsorbate Hf (which had bonds to 4 N) to surface N (which had bonds to 5 Zr), 2.12 Å", "adsorbate N (which had bonds to 2 C and 1 Hf) to surface Zr (which had 5 N among its neighbours), 2.35 Å"], "energy_from_the_same_zero_eV": -3.47}], "structure": {"about": "In Å, from the slab's nearest atom, with z along the outward normal.", "cell_ang": [[11.67, 0.0, 0.0], [0.0, 11.67, 0.0], [0.0, 0.0, 31.0]], "adsorbate": ["Hf 0.47 0.10 2.28", "C 3.53 -0.52 2.59", "N 2.57 0.51 2.17", "C 3.11 1.81 2.60", "H 4.54 -0.26 2.22", "H 3.61 -0.61 3.69", "H 3.25 -1.49 2.19", "H 4.15 1.90 2.23", "H 3.15 1.92 3.69", "H 2.52 2.62 2.18", "C 1.00 -2.93 2.95", "N 0.07 -2.07 2.20", "C -1.27 -2.38 2.71", "H 0.69 -3.98 2.87", "H 2.01 -2.86 2.53", "H 1.05 -2.65 4.01", "H -2.02 -1.67 2.34", "H -1.29 -2.36 3.81", "H -1.61 -3.37 2.38", "C 1.47 0.30 5.34", "N 0.42 0.10 4.38", "C -0.82 -0.12 5.11", "H 2.43 0.47 4.87", "H 1.58 -0.58 6.01", "H 1.27 1.16 6.00", "H -1.67 -0.27 4.44", "H -0.75 -1.00 5.77", "H -1.06 0.74 5.75", "C -0.13 3.10 2.92", "N -0.72 1.97 2.20", "C -2.08 1.82 2.72", "H 0.84 3.36 2.51", "H -0.77 3.99 2.82", "H 0.00 2.88 3.99", "H -2.56 0.90 2.34", "H -2.09 1.80 3.81", "H -2.73 2.65 2.39"], "nearest_atoms_of_the_slab": ["N 0.00 0.00 0.00", "Zr -0.48 2.25 -0.17", "Zr 0.42 -2.27 -0.16", "Zr 2.29 0.46 -0.24", "N 2.70 -1.82 -0.20", "N 1.79 2.72 -0.19", "N 4.51 0.90 -0.23", "N -1.83 -2.71 -0.23", "N -2.72 1.80 -0.23", "Zr 4.94 -1.36 -0.32", "Zr 4.03 3.15 -0.31", "Zr -2.30 -0.46 -0.30", "N -0.92 4.49 -0.17", "Zr -3.17 4.04 -0.31", "N 0.88 -4.50 -0.17", "Zr -1.37 -4.95 -0.31", "Zr 1.33 4.94 -0.31", "Zr 3.13 -4.05 -0.31", "N -4.50 -0.90 -0.15", "Zr -4.95 1.35 -0.32", "N 6.27 3.59 -0.16", "Zr -4.06 -3.15 -0.32", "N 3.58 5.38 -0.16", "N 5.37 -3.60 -0.16", "N -3.61 -5.39 -0.17"]}}, "as_the_other_functionals_relaxed_it": {"rev-vdW-DF2": {"lattice_longer_by_percent": 0.0, "bond_from_its_Hf_to_N_ang": 2.35}, "vdW-DF2": {"lattice_longer_by_percent": 2.4, "bond_from_its_Hf_to_N_ang": 2.41}}, "orbital_levels_from_the_vacuum_eV": {"about": "An empty level within 1.2 eV of the vacuum is left out.", "r²SCAN+rVV10": {"free_adsorbate": {"highest_filled": -4.74}}}, "runs_below": "They are those on the slab with its adsorbate, and any that ran out of memory. The references' had like inputs, and are left out with their warnings. The first steps were stopped after six on purpose, which the DFT code can call a failure.", "run_times": ["run in the DFT code that needed more memory: 73 s on 8 vCPUs (AMD EPYC).", "relaxations with a learned potential, and not DFT (141 atoms): 79 s on one shared H100.", "search for poses with the learned potential PET-MAD-S 1.6.0 and D3 (141 atoms): 2,643 s on 16 vCPUs (AMD EPYC).", "r²SCAN+rVV10 first steps from several poses in the DFT code, 3 runs (141 atoms): 602 to 1,322 s each on 8 vCPUs (AMD EPYC).", "r²SCAN+rVV10 relaxation, 3 runs (141 atoms): 314 to 876 s each on 8 vCPUs (AMD EPYC, Intel Xeon).", "r²SCAN+rVV10 single point, 2 runs (141 atoms): 477 to 636 s each on 16 vCPUs (AMD EPYC, Intel Xeon).", "rev-vdW-DF2 relaxation (141 atoms): 648 s on 8 vCPUs (Intel Xeon).", "rev-vdW-DF2 single point (141 atoms): 118 s on 16 vCPUs (AMD EPYC).", "vdW-DF2 relaxation (141 atoms): 1,568 s on 8 vCPUs (Intel Xeon).", "vdW-DF2 single point (141 atoms): 183 s on 16 vCPUs (AMD EPYC)."]}